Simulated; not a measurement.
{"formula": "Ti2TaMo2", "space_group": "R-3m", "property": "electric field gradients and quadrupole couplings", "method": {"name": "r²SCAN", "program": "dft", "known_error": "In our tests on 74 crystals, none a known magnet or with a U, 83 quadrupole couplings lay typically 10% from the measured ones, but small ones can be far off, and in four salts with nearly degenerate d orbitals Fe's Mössbauer splittings were mostly 1.6 to 3 times too large."}, "notes": ["The gradients are for atoms at rest. Vzz is the tensor's principal value of largest size. A coupling is the size of eQVzz/h, for the isotope's tabulated quadrupole moment Q (Stone, IAEA, INDC(NDS)-0833, 2021).", "Spin–orbit coupling is left out, which can move the gradients at and beside Ta. In our tests it moved some heavy elements' by next to nothing, and Bi's in Bi₂Se₃ by over half.", "The gradients are those of the magnetic state, whose order, uneven filling of the orbitals or slight distortion can give a site a gradient or an asymmetry that the structure's symmetry forbids. Where it makes a site's atoms differ, the largest is given. An NQR line leaves out the hyperfine field of that order, which would split it."], "caution": "Some of these results are doubtful; see the notes after them.", "structure": {"cell": {"a": 4.505, "c": 14.006}, "sites": [["Ti", "6c", 0, 0, 0.2107], ["Ta", "3a", 0, 0, 0], ["Mo", "6c", 0, 0, 0.407]], "relaxed_in": "r²SCAN", "starting_structure": "a calculated one from the Alexandria database"}, "values": {"sites": {"Ti": {"Vzz_1e21_V_per_m2": -0.31, "asymmetry": 0.0, "Vzz_axis": "along c (along its bonds to Mo and Ta)", "isotope": "49Ti", "quadrupole_coupling_size_MHz": 1.83, "highest_NQR_line_MHz": 0.392}, "Ta": {"Vzz_1e21_V_per_m2": 5.23, "asymmetry": 0.0, "isotope": "181Ta", "quadrupole_coupling_size_MHz": 401, "highest_NQR_line_MHz": 85.9}, "Mo": {"Vzz_1e21_V_per_m2": -2.25, "asymmetry": 0.0, "isotope": "95Mo", "quadrupole_coupling_size_MHz": 1.2, "highest_NQR_line_MHz": 0.359}}}, "ground_state": {"method": "r²SCAN", "program": "dft", "energy_above_hull_meV_per_atom": 0, "magnetic_order": "ferromagnetic", "kind_of_order_is_decided_in_this_method": false}, "notes_on_the_results": {"notes": ["At Ta and Mo, a coarser mesh of k-points may change the gradient by up to a quarter, or by 0.04 × 10²¹ V/m² where it is small.", "The remaining notes are on the crystal's structure and ground state.", "The magnetic order is undecided, since the lowest states are too close to rank with confidence. DFT often gives a metal weak moments that the real one lacks, so this one's may not be real."]}, "run_times": {"this_property": ["r²SCAN single point with electric field gradients, 2 runs (5 atoms, spin-polarised): 33 s (5,400 k-points) and 49 s (2,560 k-points) on 16 vCPUs (AMD EPYC)."]}}